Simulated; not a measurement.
{"formula": "HgSn3SbP", "space_group": "P2_1/m", "property": "plasma frequency and Fermi velocity", "method": {"name": "r²SCAN+rVV10", "program": "The DFT code and BoltzTraP2 26.3.1", "known_error": "In our tests on 28 metals, its plasma frequencies missed the measured ones by 13% in the median and were mostly too high, most of all in the magnets Fe and FeSn, at 1.7 and 2.6 times the measured."}, "notes": ["BoltzTraP2 interpolated the bands from 1284 irreducible k-points. The sums over the Fermi surface are at 300 K, without spin–orbit coupling. The plasma frequency is Drude's, unscreened. All electrons are taken to have one mean free path λ, which isn't calculated. Correlations that make electrons heavier are left out."], "values": {"plasma_frequency_eV": 3.7, "rms_fermi_velocity_1e5_m_per_s": 6.83, "resistivity_times_mean_free_path_1e-16_ohm_m2": 26.8, "lowest_plasma_frequency_eV": 3.05, "highest_plasma_frequency_eV": 4.08, "resistivity_times_mean_free_path_along_best_axis_1e-16_ohm_m2": 22.2, "resistivity_times_mean_free_path_along_worst_axis_1e-16_ohm_m2": 37.4}, "structure": {"cell": {"a": 7.206, "b": 4.022, "c": 11.468, "beta": 102.54}, "sites": [["Hg", "2e", 0.1435, 0.25, 0.179], ["Sn", "2e", 0.0674, 0.25, 0.6812], ["Sn", "2e", 0.546, 0.25, 0.6796], ["Sn", "2e", 0.7359, 0.25, 0.0147], ["Sb", "2e", 0.7364, 0.25, 0.4455], ["P", "2e", 0.3799, 0.25, 0.8709]], "relaxed_in": "r²SCAN+rVV10", "starting_structure": "a calculated one from the Alexandria database"}, "ground_state": {"method": "r²SCAN+rVV10", "program": "dft", "energy_above_hull_meV_per_atom": 83, "magnetic_order": "none"}, "notes_on_the_results": {"notes": ["The plasma frequency is 4.08 eV along b, 3.88 along a and 3.05 normal to the ab plane, with a root mean square of 3.70. On their own k-mesh, these sums have 0.30 states per eV and atom at the Fermi level.", "The resistivity times λ is 22.2 × 10⁻¹⁶ Ω m² along b, 24.9 along a and 37.4 normal to the ab plane, with a harmonic mean of 26.8."]}, "run_times": {"this_property": ["r²SCAN+rVV10 single point with band energies, 7 runs (12 atoms, 150 k-points): from 13 s (bands at 75 k-points) to 69 s (bands at 1,284 k-points) on 16 vCPUs (AMD EPYC), summing to 3.3 min.", "BoltzTraP2, band interpolation and Boltzmann transport, 4 runs (12 atoms): from 6 s (9 bands, 75 irreducible k-points) to 18 s (9 bands, 1,284 irreducible k-points) on 4 vCPUs (AMD EPYC), summing to 42 s.", "Together these used 56 vCPU-minutes."]}}